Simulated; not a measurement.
{"formula": "Cs3LiCe2Se6", "space_group": "C2/m", "property": "orbital make-up of the electronic states", "method": {"name": "r²SCAN+rVV10, with Löwdin's projections of the states", "program": "our DFT code", "known_error": "In our tests on 61 crystals, our DFT code and VASP agreed within 0.05 eV on a centre and 1 point on a share nine times in ten, but another choice of orbitals often changes a share by 10 to 60% of itself, and typically moves a centre by 0.1 eV, or by 0.3 for an early metal's d and 0.7 for a metal's p."}, "notes": ["Our DFT code projects the states on free atoms' orbitals, made orthogonal by Löwdin's method, and our own script averages over energy, so counts and shares are approximate.", "A shell's centre is the mean energy of the middle 80% of its filled states, over all its element's atoms, and its marks are the means around their 10% and 90% points. Its count includes its share of the bonds, so a formally empty shell has one too.", "Energies are from the valence-band top, and states are counted down to −12 eV, or −17 for Cs 5p, Ce 5d and Se 4p. A shell may have gaps between its marks, so its centre is a mean and needn't be a level. Weight in a distant band can pull a mark far out, and the centre too.", "The shares of the highest filled and the lowest empty state are means over any states that are degenerate with them. Those within 0.3 eV can differ, since a flatter band nearby can outweigh that state.", "The rest of the states lies in shells that aren't named, such as most elements' outer s, or in no orbital, as between the atoms. Most metals' empty p shells aren't projected on, so their neighbours' counts and shares take in part of that weight.", "The empty d shell of Cs isn't projected on, so the other atoms' shares take in part of that weight.", "The d shell of Ce is wide enough to take in part of the neighbours' states, so its weight in the filled states can be too high.", "These states are calculated without spin–orbit coupling, which would split Ce 4f, Cs 5p and Se 4p.", "The remaining notes are on the crystal's structure and ground state.", "r²SCAN leaves the 4f electron of trivalent Ce at the Fermi level, which can make an insulator a metal. A partly filled 4f shell has several states in r²SCAN, and a calculation can end in one that is up to 0.1 eV per atom above the lowest.", "The gap in r²SCAN+rVV10 is typically 20 to 30% too narrow, by our tests."], "caution": "The crystal's structure or ground state is in some doubt; see the notes after the results.", "values": {"filled_shells": {"Cs 5p": {"electrons_per_atom": 6.0, "centre_eV": -7.95, "lower_mark_eV": -8.4, "upper_mark_eV": -7.7}, "Ce 5d": {"electrons_per_atom": 2.1, "centre_eV": null, "lower_mark_eV": null, "upper_mark_eV": -0.7}, "Ce 4f": {"electrons_per_atom": 1.0, "centre_eV": -0.38, "lower_mark_eV": -1.1, "upper_mark_eV": -0.1}, "Se 4p": {"electrons_per_atom": 4.8, "centre_eV": -0.99, "lower_mark_eV": -1.9, "upper_mark_eV": -0.2}}, "shares_within_0.3_eV_of_the_valence_band_top_percent": {"Se 4p": 82, "Ce 4f": 13, "Ce 5d": 2, "the rest": 3}, "shares_within_0.3_eV_of_the_conduction_band_bottom_percent": {"Ce 4f": 97, "Se 4p": 2, "Ce 5d": 1, "the rest": 1}, "shares_of_the_highest_filled_state_percent": {"Se 4p": 81, "Ce 4f": 16, "Ce 5d": 1, "the rest": 2}, "shares_of_the_lowest_empty_state_percent": {"Ce 4f": 100}}, "structure": {"cell": {"a": 7.392, "b": 12.838, "c": 8.593, "beta": 106.42}, "sites": [["Cs", "2a", 0, 0, 0], ["Cs", "4g", 0, 0.342, 0], ["Li", "2d", 0, 0.5, 0.5], ["Ce", "4h", 0, 0.1671, 0.5], ["Se", "4i", 0.2169, 0, 0.6809], ["Se", "8j", 0.2361, 0.3259, 0.6879]], "relaxed_in": "r²SCAN+rVV10", "starting_structure": "a calculated one from the Alexandria database"}, "ground_state": {"method": "r²SCAN+rVV10", "program": "our DFT code", "energy_above_hull_meV_per_atom": 46, "magnetic_order": "none"}, "notes_on_the_results": {"notes": ["Part of Ce 5d lies far down, among the s bands, which pull its lower mark down to −10.8 eV, and can pull its centre too, which comes out at −2.40 eV, so neither is given as a value.", "The highest energy at which Cs 5p holds most of the states is −7.62 eV, and the next band begins 5.20 eV above that.", "The remaining notes are on the crystal's structure and ground state.", "Its Ce comes out tetravalent, with no moment, which is doubtful in a compound without N, O, F or Cl: in our tests Ce was trivalent in all 30 such compounds that had a gap and a measured structure, though most of their formulas ask for that. So the real crystal, if it exists, may have moments on Ce, and then a narrower gap or none, whatever the method's usual error."]}, "run_times": {"this_property": ["Our DFT code, r²SCAN+rVV10 single point with density of states (12 atoms, 48 k-points, 567-point k-mesh for the density of states): 66 s on 16 vCPUs (Intel Xeon)."]}}